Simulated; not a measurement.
{"formula": "KNa2InF6", "space_group": "R3", "property": "electric field gradients and quadrupole couplings", "method": {"name": "r²SCAN", "program": "dft", "known_error": "In our tests on 74 crystals, 83 quadrupole couplings of various elements lay typically 10% from the measured ones, and within 25% four times in five, though small ones can be far off."}, "notes": ["The gradients are for atoms at rest. Vzz is the tensor's principal value of largest size. A coupling is the size of eQVzz/h, for the isotope's tabulated quadrupole moment Q (Stone, IAEA, INDC(NDS)-0833, 2021). A site's number counts its element's sites in the structure's order.", "Spin–orbit coupling is left out, which can move the gradients at and beside In. In our tests it moved some heavy elements' by next to nothing, and Bi's in Bi₂Se₃ by over half.", "The remaining notes are on the crystal's structure and ground state.", "The gap of a halide in r²SCAN is typically 25 to 35% too narrow, by our tests."], "values": {"sites": {"K": {"Vzz_1e21_V_per_m2": 1.62, "asymmetry": 0.0, "isotope": "39K", "quadrupole_coupling_size_MHz": 2.36, "highest_NQR_line_MHz": 1.18}, "Na1": {"Vzz_1e21_V_per_m2": 0.76, "asymmetry": 0.0, "isotope": "23Na", "quadrupole_coupling_size_MHz": 1.92, "highest_NQR_line_MHz": 0.962}, "Na2": {"Vzz_1e21_V_per_m2": -0.019, "asymmetry": 0.0, "isotope": "23Na", "quadrupole_coupling_size_MHz": 0.048, "highest_NQR_line_MHz": 0.024}, "In": {"Vzz_1e21_V_per_m2": 0.49, "asymmetry": 0.0, "Vzz_axis": "along c", "isotope": "115In", "quadrupole_coupling_size_MHz": 9.11, "highest_NQR_line_MHz": 1.52}, "F1": {"Vzz_1e21_V_per_m2": 7.72, "asymmetry": 0.2}, "F2": {"Vzz_1e21_V_per_m2": 6.29, "asymmetry": 0.22}}}, "structure": {"cell": {"a": 5.835, "c": 15.655}, "sites": [["K", "3a", 0, 0, 0], ["Na", "3a", 0, 0, 0.2094], ["Na", "3a", 0, 0, 0.7211], ["In", "3a", 0, 0, 0.5183], ["F", "9b", 0.0273, 0.3498, 0.12], ["F", "9b", 0.087, 0.7125, 0.2724]], "relaxed_in": "r²SCAN", "starting_structure": "a calculated one from the Alexandria database"}, "ground_state": {"method": "r²SCAN", "program": "dft", "energy_above_hull_meV_per_atom": 32, "magnetic_order": "none"}, "notes_on_the_results": {"notes": ["By Löwdin's projections, In's p orbital along the axis of Vzz holds 0.33 electrons, and the two across it 0.34 each on average. These counts move charge from anions to cations, so they compare only between sites with like neighbours, and to about 0.03 electron. In our tests an imbalance of under 0.2 electron followed the gradient poorly."]}, "run_times": {"this_property": ["r²SCAN single point with electric field gradients (10 atoms, 320 k-points): 21 s on 4 vCPUs (Intel Xeon).", "r²SCAN single point (10 atoms, 320 k-points): 27 s on 4 vCPUs (Intel Xeon).", "Together these used 3.2 vCPU-minutes."]}}